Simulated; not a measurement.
{"formula": "TiAl3", "space_group": "I4/mmm", "property": "relaxed structure and ground state", "method": {"name": "optB88-vdW", "program": "VASP 6.6.1", "in_general": "The crystal is relaxed with density functional theory in VASP, a plane-wave PAW code, using optB88-vdW, a nonlocal van der Waals functional, with spin. DFT starts from a learned potential's guess (PET-MAD or PET-OMat) where that lies near the starting structure, and from the starting structure too where the guess goes far. A few collinear magnetic orders are tried wherever a moment survives, and the relaxation keeps the starting symmetry unless such an order lowers it. All this is at 0 K, for perfectly ordered crystals, without zero-point energy, spin–orbit coupling or a Hubbard U. VASP gives the energies, forces and stresses, and our own optimiser moves the atoms and the cell, with the stress corrected for the finite cutoff."}, "structure": {"cell": {"a": 3.84, "c": 8.631}, "sites": [["Ti", "2a", 0, 0, 0], ["Al", "2b", 0, 0, 0.5], ["Al", "4d", 0, 0.5, 0.25]], "relaxed_in": "optB88-vdW", "starting_structure": "a calculated one from the Materials Project", "before_relaxation": {"space_group": "I4/mmm", "cell": {"a": 3.822, "c": 8.561}, "sites": [["Ti", "2a", 0, 0, 0], ["Al", "2b", 0, 0, 0.5], ["Al", "4d", 0, 0.5, 0.25]]}}, "values": {"volume_Å3_per_atom": 15.91, "density_g_per_cm3": 3.36, "formation_energy_eV_per_atom": -0.404, "band_gap_eV": 0.0, "magnetic_order": "none"}, "notes_on_the_results": {"notes": ["Relaxed TiAl₃: space group I4/mmm, 4 atoms in the primitive cell, 15.91 Å³ per atom, 3.36 g/cm³", "Neighbours: Ti has 12 Al (4 at 2.72 and 8 at 2.89 Å) [cuboctahedron]. Al1 has 4 Ti at 2.72 Å and 8 Al at 2.89 Å [cuboctahedron]. Al2 has 8 Al (4 at 2.72 and 4 at 2.89 Å) and 4 Ti at 2.89 Å [cuboctahedron]. The shortest Ti–Ti distance is 3.84 Å.", "Formation energy: −0.404 eV per atom, from hcp Ti (space group P6_3/mmc) and fcc Al (space group Fm-3m).", "Magnetism: no moments survive from a start with parallel spins.", "Band gap (optB88-vdW): none, so it is a metal. The density of states at the Fermi level, averaged over about 0.1 eV, is 0.44 per eV per atom."]}, "run_times": {"this_calculation": ["VASP, optB88-vdW single point (4 atoms, 75 k-points, spin-polarised, light settings): 18 s on 16 vCPUs (Intel Xeon).", "The learned potential PET-OMat, finite-difference Hessian to precondition DFT's relaxation, 2 runs (4 atoms): 7 to 8 s each on 4 vCPUs (AMD EPYC).", "VASP, optB88-vdW relaxation, 2 runs (4 atoms, 3 steps): 47 s (288 k-points) and 1.7 min (2,025 k-points) on 16 vCPUs (AMD EPYC).", "VASP, optB88-vdW single point with band energies (4 atoms, 800 k-points, bands at 153 k-points): 47 s on 16 vCPUs (Intel Xeon).", "Together these used 58 vCPU-minutes."]}}